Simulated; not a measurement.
{"subject": "Diffusion of one Co adatom on Ag(110)", "series": ["Adatoms on Ag(110), in which the adatom changes", "Co adatoms on metals' fcc (110) faces, in which the substrate's metal changes"], "substrate": "The cell has Ag₈₄ and one adatom, in 11.53 × 12.23 Å at 90°, and is 24.1 Å high. It was cut from the fcc crystal (a = 4.077 Å in r²SCAN+rVV10), with close-packed rows along x, and its lowest 36 atoms are held. The clean slab was relaxed in each semilocal method, also from one random shake, which found nothing lower by over 0.02 eV. No other reconstruction was tried, whatever the real face does.", "method": {"r²SCAN+rVV10": "Plane-wave PAW in the DFT code, with a cutoff of 510 eV (the middle of a smooth one), 3 × 3 k-points centred on Γ, Gaussian smearing of 0.15 eV extrapolated to zero, and a dipole correction. Spin is collinear, with a free moment. Each site and saddle is converged to 0.03 eV/Å on DFT's own forces, and each saddle's DFT curvature along its path is negative or nearly zero, unless a doubt says otherwise. Forces had an SCF tolerance of 1e-6 eV an atom, which is looser than the default. Each energy had the default, and the program's search for lower electronic states.", "PBEsol": "Converged in the same way at its own lattice constant (-0.6%), with a cutoff of 420 eV. Its points began at r²SCAN+rVV10's, and it had no search of its own for other sites or paths.", "RPBE": "Converged in the same way at its own lattice constant (+3.3%), with a cutoff of 420 eV. Its points began at r²SCAN+rVV10's, and it had no search of its own for other sites or paths.", "search": "The learned potential PET-OMat-S v1.0.0, corrected to this case's 24 r²SCAN+rVV10 points, proposed the structures. From 7 unlike places it found 1 site and traced 2 paths between sites, and 2 exchanges with one surface atom, of which DFT followed the lowest if it came within about 0.6 eV of the hops. Every energy here is DFT's, but which sites a saddle joins, and the stability of each point in other directions, rest on that corrected potential.", "left_out": "The energies have no zero-point or thermal part, and no spin–orbit coupling. The cell is neutral, and the surface has no defects but those named."}, "known_errors": ["Against 87 measured barriers on flat faces, mostly of metals, r²SCAN+rVV10's median error is 26% (0.08 eV), more often too high than too low, which misses our mark of 20%. Between cases that share an adatom or a substrate and differ by over 0.1 eV, it has the right order in 169 of 186 pairs, with a mean error of 47% of the mean difference. The measurements have errors too, and those of different laboratories sometimes differ severalfold. On the 67 that all three have, the median errors are 25% in r²SCAN+rVV10, 26% in PBEsol and 19% in RPBE.", "Against 26 measured adsorption energies of metal atoms, nearly all on metals, r²SCAN+rVV10's median error is 26% (0.53 eV; always guessing the measured median gives 15%), and it binds too strongly in 21. That misses our mark of 10%.", "A harder search from other starts, begun on another potential, was made for 24 random cases of this sort. It changed none of 31 barriers by over 0.03 eV, and 2 more had a value in only one of the searches. Rearranged structures are only met by chance, and it met one over 0.1 eV below the usual search's lowest in 1 of those cases. In one its lowest site was 1.6 eV (20%) higher.", "In 15 random cases on flat metals, two more layers with a finer k-mesh and more vacuum changed barriers by a mean of 0.01 eV (2% of their mean size) and at most 0.03 eV, and adsorption energies by a mean of 0.04 eV (1% or less of their mean size) and at most 0.14 eV. In 1 case the larger cell gave no barrier. In one more the two cells' lowest sites were unlike structures, 2.8 eV apart.", "In 11 random cases on flat metals, a wider cell changed barriers by a mean of 0.01 eV (3% of their mean size) and at most 0.07 eV, and adsorption energies by a mean of 0.04 eV (1% of their mean size) and at most 0.11 eV. In one more the two cells' lowest sites were unlike structures, 1.1 eV apart."], "meanings": "An adsorption energy is from the clean slab and the free atom, and is negative where the atom binds. A barrier for hopping is the highest saddle on the lowest route that was found from the adatom's lowest site to a copy of it, less that site's energy. A structure counts as rearranged, and not as a site, if an atom of the slab has left its place, or if the adatom lies over 2 Å below where it would touch the slab from above (by covalent radii). In an exchange the adatom takes a surface atom's place, and that atom becomes the adatom. Its barrier also counts from the lowest site.", "doubts": ["Some of these results are doubtful; see the notes after them."], "energies_eV": {"barrier for hopping, in the easiest direction": {"r²SCAN+rVV10": 0.315, "PBEsol": 0.344, "RPBE": 0.274}, "barrier for hopping, in any other direction": {"r²SCAN+rVV10": 1.344, "PBEsol": 1.485, "RPBE": 1.08}, "barrier for exchange with a surface atom": {"r²SCAN+rVV10": 0.282, "PBEsol": 0.329, "RPBE": 0.226}, "adsorption energy": {"r²SCAN+rVV10": -3.291, "PBEsol": -3.526, "RPBE": -2.447}, "adsorption energy in the rearranged structure": {"r²SCAN+rVV10": -3.35}}, "agreement_between_methods": ["The barrier for hopping spans 0.070 eV among these 3 methods, or 23% of their mean size.", "The adsorption energy spans 1.079 eV among these 3 methods, or 35% of their mean size.", "Of the easiest hop and exchange, exchange is lower in r²SCAN+rVV10 and RPBE, while the two lie within 0.02 eV in PBEsol.", "They agree on the sign of each energy that more than one of them gives."], "rates_per_second": {"about": "At 25, 100, 250 and 400 °C, for crossing one copy of that saddle from the site that its barrier counts from, by transition-state theory with no tunnelling or recrossing. Every method takes r²SCAN+rVV10's prefactors, which treat the adatom alone, on a held slab, as a quantum harmonic oscillator. The prefactors haven't been checked against measurements, and an error of 0.1 eV in a barrier changes a rate 49-fold at 25 °C and 5.6-fold at 400 °C.", "hopping, in the easiest direction": {"prefactor": "2.5e12, 2.5e12, 2.5e12, 2.5e12 (from vibrations of 2.8, 4.5 and 5.0 THz at the site, and 4.6 and 5.5 THz across the saddle)", "r²SCAN+rVV10": "1.2e7, 1.4e8, 2.3e9, 1.1e10", "PBEsol": "3.8e6, 5.7e7, 1.2e9, 6.7e9", "RPBE": "5.9e7, 5.0e8, 5.7e9, 2.2e10", "fastest_over_slowest": "15, 8.8, 4.7, 3.3"}, "hopping, in any other direction": {"prefactor": "3.7e12, 3.7e12, 3.7e12, 3.7e12 (from vibrations of 2.8, 4.5 and 5.0 THz at the site, and 3.5 and 4.9 THz across the saddle)", "r²SCAN+rVV10": "7.2e-11, 2.6e-6, 4.2e-1, 3.2e2", "PBEsol": "3.0e-13, 3.3e-8, 1.8e-2, 2.8e1", "RPBE": "2.1e-6, 9.6e-3, 1.5e2, 3.0e4", "fastest_over_slowest": "7.0e6, 3.0e5, 8.0e3, 1.1e3"}, "exchange with a surface atom": {"prefactor": "2.5e12, 2.5e12, 2.5e12, 2.5e12 (assumed to be that for hopping in the easiest direction, so these rates may be tenfold off or more)", "r²SCAN+rVV10": "4.3e7, 3.9e8, 4.8e9, 1.9e10", "PBEsol": "6.9e6, 9.0e7, 1.7e9, 8.6e9", "RPBE": "3.8e8, 2.2e9, 1.7e10, 5.1e10", "fastest_over_slowest": "55, 25, 9.8, 5.9"}}, "routes_in_r²SCAN+rVV10": {"barrier for hopping, in the easiest direction": "The route runs along the close-packed rows. On the corrected potential the route has 1 move, of 2.9 Å, and advances by (2.9, 0.0) Å.", "barrier for hopping, in any other direction": "The route runs across the close-packed rows. On the corrected potential the route has 1 move, of 4.1 Å, and advances by (0.0, 4.1) Å.", "barrier for exchange with a surface atom": "On the corrected potential the Ag atom that is pushed out ends 4.8 Å from where the adatom was, across the close-packed rows."}, "sites_and_saddles_in_r²SCAN+rVV10": {"lowest site": {"place": "a hollow of the trough", "nearest_neighbours_A": "1 Ag at 2.52, 4 Ag at 2.68", "height_over_the_clean_slab's_outermost_atom_A": 1.02, "most_displaced_atom_of_the_slab": "Ag, by 0.18 Å", "adatom's_Bader_charge_e": 0.23, "adatom's_Hirshfeld_moment_muB": 2.09, "cell's_moment_muB": 2.05, "change_in_the_work_function_eV": -0.04, "atoms_around_the_adatom_A": "Co 0.00 0.00 0.00; Ag 0.00 0.00 -2.52; Ag -1.43 2.03 -0.99; Ag 1.43 2.03 -0.99; Ag -1.43 -2.03 -0.99; Ag 1.44 -2.03 -0.99; Ag 2.88 0.00 -2.34; Ag -2.89 0.00 -2.34"}, "saddle of the hop in the easiest direction": {"energy_over_the_lowest_site_eV": 0.315, "place": "a long bridge, in the trough", "nearest_neighbours_A": "2 Ag at 2.52, 2 Ag at 2.64", "height_over_the_clean_slab's_outermost_atom_A": 0.94, "most_displaced_atom_of_the_slab": "Ag, by 0.32 Å", "adatom's_Bader_charge_e": 0.22, "adatom's_Hirshfeld_moment_muB": 2.11, "cell's_moment_muB": 2.07, "change_in_the_work_function_eV": -0.06, "adatom's_rough_share_of_the_motion_along_the_path": 0.79, "atoms_around_the_adatom_A": "Co 0.00 0.00 0.00; Ag 0.01 -2.36 -0.89; Ag -0.01 2.36 -0.89; Ag -1.42 0.01 -2.23; Ag 1.42 -0.01 -2.23; Ag -2.83 -2.04 -0.92; Ag 2.83 2.04 -0.92; Ag 2.85 -2.05 -0.91; Ag -2.85 2.05 -0.91"}, "saddle of the hop in another direction": {"energy_over_the_lowest_site_eV": 1.344, "place": "a short bridge, on a row", "nearest_neighbours_A": "2 Ag at 2.51", "height_over_the_clean_slab's_outermost_atom_A": 2.01, "most_displaced_atom_of_the_slab": "Ag, by 0.06 Å", "adatom's_Bader_charge_e": 0.14, "adatom's_Hirshfeld_moment_muB": 2.32, "cell's_moment_muB": 2.49, "change_in_the_work_function_eV": -0.13, "adatom's_rough_share_of_the_motion_along_the_path": 0.97, "atoms_around_the_adatom_A": "Co 0.00 0.00 0.00; Ag 1.50 0.01 -2.02; Ag -1.50 0.01 -2.02; Ag 0.00 -2.03 -3.33; Ag 0.00 2.04 -3.33; Ag 1.44 -4.06 -2.01; Ag -1.44 -4.06 -2.01; Ag -1.44 4.08 -2.01; Ag 1.44 4.08 -2.01; Ag -4.34 0.01 -2.02; Ag 4.34 0.01 -2.02"}, "saddle of the exchange": {"energy_over_the_lowest_site_eV": 0.282, "nearest_neighbours_A": "1 Ag at 2.53, 1 Ag at 2.56, 1 Ag at 2.64, 1 Ag at 2.72, 1 Ag at 2.83", "height_over_the_clean_slab's_outermost_atom_A": 0.74, "most_displaced_atom_of_the_slab": "Ag, by 1.04 Å, with its neighbours 1 Co at 2.56, 1 Ag at 2.70, 1 Ag at 2.73, 1 Ag at 2.90, 1 Ag at 2.94, 1 Ag at 3.11 Å", "adatom's_Bader_charge_e": 0.24, "adatom's_Hirshfeld_moment_muB": 2.11, "cell's_moment_muB": 2.1, "change_in_the_work_function_eV": -0.02, "adatom's_rough_share_of_the_motion_along_the_path": 0.47, "atoms_around_the_adatom_A": "Co 0.00 0.00 0.00; Ag 1.09 0.49 -2.24; Ag -0.47 -2.50 -0.23; Ag -0.40 2.51 -0.71; Ag -1.79 0.40 -2.00; Ag 2.27 -1.54 -0.70; Ag 2.45 2.43 -0.72; Ag -3.20 -1.65 -0.70; Ag -0.40 -1.61 -3.51; Ag -3.26 2.47 -0.73"}, "end of the exchange": {"nearest_neighbours_A": "1 Ag at 2.63, 1 Ag at 2.67, 1 Ag at 2.68, 1 Ag at 2.70, 1 Ag at 2.74, 1 Ag at 2.77, 1 Ag at 2.81, 1 Ag at 2.87", "height_over_the_clean_slab's_outermost_atom_A": -0.24, "most_displaced_atom_of_the_slab": "Ag, by 2.57 Å, with its neighbours 1 Co at 2.67, 1 Ag at 2.68, 1 Ag at 2.78, 1 Ag at 2.80, 1 Ag at 2.91 Å", "place": "in the place of the atom that it pushed out", "adatom's_Bader_charge_e": 0.27, "adatom's_Hirshfeld_moment_muB": 2.01, "cell's_moment_muB": 2.01, "change_in_the_work_function_eV": -0.04, "atoms_around_the_adatom_A": "Co 0.00 0.00 0.00; Ag -0.01 0.06 -2.63; Ag -1.23 -1.90 1.43; Ag 1.40 -2.01 -1.07; Ag 1.39 2.06 -1.07; Ag -1.45 2.07 -1.07; Ag -1.46 -2.00 -1.23; Ag 2.80 0.03 0.25; Ag -2.86 0.05 0.26; Ag 2.86 0.04 -2.57; Ag -2.91 0.06 -2.59; Ag 0.00 -4.09 0.26; Ag -0.03 4.13 0.24"}}, "clean_surface": {"work_function_eV": {"r²SCAN+rVV10": 4.19, "PBEsol": 4.29, "RPBE": 3.98}, "top_layer's_d_band_centre_from_the_Fermi_level_eV": {"r²SCAN+rVV10": {"Ag": -4.32}}}, "free_atom": {"moment_muB": {"r²SCAN+rVV10": 3.0, "PBEsol": 3.0, "RPBE": 3.0}}, "notes_on_the_results": {"doubts": ["The search met a structure in which the atom has gone beneath the surface, or displaced or reacted with its atoms, and which is 0.06 eV lower in r²SCAN+rVV10. So any barriers are those of a metastable adatom. In r²SCAN+rVV10 that structure is the exchange's end."]}, "run_times": ["r²SCAN+rVV10 relaxation of a bulk metal in the DFT code (1 atoms): 8 s on 8 vCPUs (AMD EPYC).", "r²SCAN+rVV10 relaxation of a clean slab (84 atoms): 518 s on 16 vCPUs (AMD EPYC).", "search for sites and paths on the learned potential PET-OMat-S v1.0.0 (85 atoms): 127 s on 8 vCPUs (AMD EPYC).", "r²SCAN+rVV10 single points that steer the search in the DFT code, 6 runs (85 atoms): 38 to 49 s each on one H100.", "search for sites and paths on the learned potential PET-OMat-S v1.0.0, corrected to the DFT points so far, 3 runs (85 atoms): 132 to 301 s each on 8 vCPUs (AMD EPYC).", "r²SCAN+rVV10 points that settle a minimum, and its search for lower states, in the DFT code, 2 runs (85 atoms): 54 to 89 s each on one H100.", "r²SCAN+rVV10 points that settle a saddle, and its search for lower states, in the DFT code, 4 runs (85 atoms): 70 to 101 s each on one H100.", "r²SCAN+rVV10 single point of a clean slab, with the search for lower states, in the DFT code (84 atoms): 33 s on one H100.", "r²SCAN+rVV10 states of a free atom in the DFT code (1 atoms): 152 s on 8 vCPUs (AMD EPYC).", "r²SCAN+rVV10 single points for the adatom's vibrations in the DFT code, 3 runs (85 atoms): 97 to 104 s each on one H100.", "PBEsol relaxation of a bulk metal in the DFT code (1 atoms): 8 s on 8 vCPUs (AMD EPYC).", "PBEsol relaxation of a clean slab, 2 runs (84 atoms): 24 to 316 s each on 16 vCPUs (AMD EPYC).", "PBEsol single point of a clean slab, with the search for lower states, in the DFT code (84 atoms): 492 s on 16 vCPUs (AMD EPYC).", "PBEsol states of a free atom in the DFT code (1 atoms): 26 s on 8 vCPUs (AMD EPYC).", "PBEsol points that settle a minimum, and its search for lower states, in the DFT code (85 atoms): 44 s on one H100.", "PBEsol points that settle a saddle, and its search for lower states, in the DFT code, 4 runs (85 atoms): 44 to 92 s each on one H100.", "RPBE relaxation of a bulk metal in the DFT code (1 atoms): 8 s on 8 vCPUs (AMD EPYC).", "RPBE relaxation of a clean slab, 2 runs (84 atoms): 24 to 328 s each on 16 vCPUs (AMD EPYC).", "RPBE single point of a clean slab, with the search for lower states, in the DFT code (84 atoms): 362 s on 16 vCPUs (AMD EPYC).", "RPBE states of a free atom in the DFT code (1 atoms): 30 s on 8 vCPUs (AMD EPYC).", "RPBE points that settle a minimum, and its search for lower states, in the DFT code (85 atoms): 83 s on one H100.", "RPBE points that settle a saddle, and its search for lower states, in the DFT code, 4 runs (85 atoms): 51 to 78 s each on one H100."]}